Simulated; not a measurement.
{"formula": "Fe3O4", "space_group": "Imma", "property": "the optical frequencies, with the atoms that move in each", "method": {"name": "lattice dynamics at Γ, starting from the crystal as relaxed in PBE+U (U = 3.5 eV on Fe)", "program": "our DFT code", "run_in": "PBE+U", "as_run": ["Our DFT code calculated the vibrations at Γ by perturbation theory in PBE+U, for the relaxed crystal, in its magnetic order."], "in_general": "The harmonic frequencies at the zone centre of the primitive cell are calculated in the ground state's own method and magnetic order, for a metal or an insulator. They leave out the longitudinal shift, anharmonicity and the rest of the zone, so they can't show that a crystal is stable. Against 15 or more crystals' measurements, r²SCAN's and HSE06's highest frequency was typically 2 or 3% off, more if soft. Our DFT code gives the force constants, or VASP the forces on displaced atoms, from which our own scripts take them. The scripts impose the crystal's symmetry and the acoustic sum rule, and find the modes."}, "notes": ["Our DFT code calculated the vibrations at Γ by perturbation theory in PBE+U, for the relaxed crystal, in its magnetic order."], "caution": "Some of these results are doubtful; see the notes after them.", "structure": {"cell": {"a": 5.974, "b": 6.04, "c": 8.592}, "sites": [["Fe", "4a", 0, 0, 0], ["Fe", "4c", 0.25, 0.25, 0.25], ["Fe", "4e", 0, 0.25, 0.6313], ["O", "8h", 0, 0.0041, 0.2383], ["O", "8i", 0.2362, 0.25, 0.9979]], "relaxed_in": "PBE+U (U = 3.5 eV on Fe)", "starting_structure": "a measured one from the Crystallography Open Database"}, "values": {"lowest_optical_vibration_at_Γ_in_cm⁻¹": -153, "highest_vibration_at_Γ_without_the_longitudinal_shift_in_cm⁻¹": 632}, "notes_on_the_results": {"notes": ["Optical vibrations at Γ in cm⁻¹, each with the element that has the largest share of its kinetic energy: 153i (100% O), 89 (98% O), 127 (94% Fe), 128 (94% Fe), 135 (93% Fe), 151 (93% Fe), 166 (87% Fe), 184 (90% Fe), 195 (96% Fe), 199 (78% Fe), 200 (76% Fe), 201 (99% Fe), 207 (76% Fe), 273 (100% O), 277 (77% O), 289 (100% O), 299 (66% O), 301 (99% O), 316 (56% O), 323 (63% Fe), 323 (95% Fe), 330 (89% Fe), 330 (91% O), 342 (64% O), 344 (84% Fe), 355 (85% O), 398 (79% O), 422 (87% O), 425 (87% O), 433 (99% O), 433 (99% O), 482 (85% O), 503 (98% O), 505 (91% O), 514 (87% O), 524 (85% O), 532 (91% O), 622 (97% O), 632 (100% O). In a polar crystal these are the transverse frequencies.", "An imaginary frequency means that in PBE+U the crystal would distort along that vibration. Moving the atoms along the vibration at 153i cm⁻¹ would lower the space group to C2/c.", "By site, the lowest vibration's kinetic energy is 100% O1.", "With an imaginary vibration, no element's frequency in step with its copies is given, nor the root mean square of all."], "on_the_method": {"caveats": ["An imaginary frequency means that in PBE+U the crystal would distort along that vibration."]}}, "run_times": {"this_calculation": ["Our DFT code, PBE+U DFPT Γ-point phonons with their ground state (14 atoms, 245 k-points, spin-polarised): 13 min on 16 vCPUs (AMD EPYC)."]}}